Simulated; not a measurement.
{"formula": "C10H8CdCl2N2", "space_group": "Pban", "property": "Bader charges", "method": {"name": "r²SCAN+rVV10, with Bader's analysis of the density", "program": "our DFT code", "known_error": "In our tests on over 100 crystals, our DFT code's and VASP's mean charges of an element differed by 0.01 e in the median, and by about 0.3 e at most, in perchlorates, where our DFT code's match a calculation with all the electrons."}, "notes": ["Sites are numbered by element in the order of the structure's list, and are given only where an element's atoms differ by 0.05 e or more.", "A Bader charge is not an oxidation state: in a salt it's usually smaller, and in an alloy it also counts how the atoms share the space.", "Our own script averages the atoms' charges, and gives any maximum of the density on a bond between two like atoms of a non-metal or metalloid to those atoms.", "The remaining notes are on the crystal's structure and ground state.", "The gap in r²SCAN+rVV10 is typically 20 to 30% too narrow, by our tests."], "values": {"mean_charges_e": {"N": -1.33, "H": 0.1, "Cd": 1.23, "C": 0.2, "Cl": -0.69}, "charges_of_unlike_sites_e": {"C1": -0.02, "C2": 0.53, "C3": -0.03}, "mean_basin_volumes_Å3": {"N": 13.6, "H": 6.1, "Cd": 15.3, "C": 10.7, "Cl": 30.6}}, "structure": {"origin_choice": 2, "cell": {"a": 11.729, "b": 12.008, "c": 3.721}, "sites": [["N", "4g", 0.0506, 0.25, 0], ["H", "8m", 0.0429, 0.0869, 0.1677], ["H", "8m", 0.1686, 0.5783, 0.1708], ["Cd", "2a", 0.25, 0.25, 0], ["C", "4g", 0.6872, 0.25, 0], ["C", "8m", 0.0079, 0.6585, 0.0904], ["C", "8m", 0.1258, 0.6545, 0.0914], ["Cl", "4j", 0.25, 0.094, 0.5]], "relaxed_in": "r²SCAN+rVV10", "starting_structure": "a measured one from the Crystallography Open Database"}, "ground_state": {"method": "r²SCAN+rVV10", "program": "our DFT code", "energy_above_hull_meV_per_atom": 189, "magnetic_order": "none"}, "run_times": {"this_property": ["Our DFT code, r²SCAN+rVV10 single point with Bader charges (46 atoms, 90 k-points): 24 s on 16 vCPUs (AMD EPYC)."]}}